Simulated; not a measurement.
{"material": "amorphous Ge₄₉Se₃₉S₁₂", "family": "selector and phase-change alloys", "design": {"base": "Ge", "second": "S", "second_percent": 12, "third": "Se", "third_percent": 39, "fourth": null, "fourth_percent": 0}, "nominal_atomic_percent": {"Ge": 49.0, "S": 12.0, "Se": 39.0}, "method": "One cell of this glass, which learned potentials quenched from the melt and DFT then relaxed. One cell's values scatter about the glass's. The melts were cooled under a load, which was chosen to bring six trial glasses near their measured densities. So fast a quench leaves more disorder than a real glass has, and the composition may really crystallise or unmix. VASP then calculated the cells in r²SCAN+rVV10 at one k-point, without spin. A cell counts as relaxed if no force is over 0.15 eV/Å. A learned potential proposes how the ions follow a strain or a field, and directions in which it slides are pinned. That can leave one cell's modulus a fifth too high. The moduli are Voigt's averages, an upper bound. Neighbours are counted within 0.4 Å of the sum of their covalent radii but not across four-membered rings, and their means are over the atoms. The mean bond length averages each kind of bond's median. The formation energy is from the elements' crystals and molecules, whose runs had their own cutoff and k-meshes, with no correction. The electrons' responses are plain r²SCAN's. The spectrum is of independent electrons on a finer mesh, with the empty bands raised by HSE06's shift. Tauc's line is fitted where α is 100,000 to 400,000 per cm. The index is at 1550 nm, from that spectrum alone. The index leaves out the defects' absorption, below the Tauc gap or under 0.25 eV in r²SCAN. A nearly gapless cell's index can be a fifth from the others'.", "check_against_measurements": {"summary": "Against measurements on chalcogenide films and glasses, this method's mean error, and its root-mean-square error in a change, were: density 3% low and 4% (32 cases, and 1 with no value); Young's modulus 14% low and 20% (32 cases); index 7% high and 11% (18 cases); dielectric constant κ 4% high and 24% (8 cases, and 2 with no value); Tauc gap 22% low and 29% (27 cases). Over amorphous materials of all sorts, they were 1% high and 2% for 50 bond lengths, and 1% high and 13% for 53 coordination numbers. Between like materials the Tauc gap did no better than predicting no change. There were too few cases to judge dielectric constant κ. No formation energy or thermal conductivity was compared.", "properties": {"density": {"bar": "met", "least_change_taken_as_resolved": "10%"}, "Young's modulus": {"bar": "missed, with an error in a change of 20%, against a bar of 13% and 44% for predicting no change", "least_change_taken_as_resolved": "22%"}, "refractive index": {"bar": "missed, with an error in a change of 11%, against a bar of 3.5% and 22% for predicting no change", "least_change_taken_as_resolved": "13%"}, "mean bond length": {"bar": "missed, with an error in a change of 2.7% among films, against a bar of 2% and 22% for predicting no change", "least_change_taken_as_resolved": "4%"}, "mean coordination number": {"bar": "missed, with an error in a change of 13% (15% among films), against a bar of 10% and 69% for predicting no change", "least_change_taken_as_resolved": "17%"}}, "failed": {"Tauc gap, between like materials": "an error in a change of 29%, against a bar of 9% and 24% for predicting no change"}}, "atoms_in_the_cell": {"Ge": 49, "S": 12, "Se": 39}, "density_g_per_cm3": 4.444, "youngs_modulus_gpa": 26.938, "mean_coordination": 2.96, "mean_bond_length_angstrom": 2.464, "formation_energy_ev_per_atom": -0.133, "bulk_modulus_gpa": 21.059, "shear_modulus_gpa": 10.467, "failures": [], "structure_from_the_learned_potential": {"cubic_cell_side_angstrom": 13.808, "positions_angstrom": {"Ge": [[8.258, 2.945, 3.997], [7.088, 7.272, 7.855], [8.486, 2.219, 9.885], [9.47, 3.934, 13.674], [13.654, 11.381, 2.15], [12.647, 8.321, 13.775], [9.434, 3.516, 7.768], [5.101, 7.846, 0.658], [6.858, 0.372, 10.157], [5.396, 13.357, 3.813], [0.348, 5.518, 6.217], [2.229, 0.641, 2.904], [3.957, 0.041, 6.715], [2.989, 10.283, 0.868], [12.033, 7.682, 4.304], [2.195, 1.336, 13.252], [3.711, 5.833, 6.99], [6.121, 2.421, 13.427], [10.706, 5.802, 5.187], [8.083, 9.399, 4.285], [10.796, 11.227, 8.125], [0.269, 10.156, 8.867], [6.456, 10.444, 5.949], [5.737, 12.989, 8.322], [8.548, 6.755, 5.897], [13.216, 0.78, 7.928], [11.553, 8.257, 10.301], [11.019, 13.677, 5.023], [6.273, 8.728, 11.098], [13.64, 13.629, 11.197], [1.469, 3.258, 5.772], [10.981, 5.52, 12.51], [8.416, 5.464, 1.733], [13.29, 9.159, 5.909], [1.949, 2.361, 9.482], [4.74, 6.707, 10.198], [4.079, 12.721, 11.397], [2.524, 6.394, 13.497], [13.506, 2.859, 2.369], [9.156, 0.636, 3.486], [9.648, 0.446, 1.044], [2.05, 4.798, 10.262], [10.159, 11.76, 0.454], [10.906, 13.799, 8.451], [0.118, 5.866, 11.486], [9.793, 10.18, 2.458], [0.427, 1.037, 5.7], [7.364, 12.78, 12.159], [2.309, 7.764, 3.7]], "S": [[11.964, 4.64, 6.541], [4.236, 11.647, 9.481], [3.521, 8.534, 12.95], [2.671, 6.739, 9.055], [0.886, 13.403, 9.127], [13.775, 2.922, 8.39], [7.516, 0.477, 0.121], [5.755, 5.464, 8.451], [9.558, 8.913, 5.924], [12.53, 1.672, 4.319], [4.06, 13.543, 1.982], [1.501, 13.189, 4.575]], "Se": [[5.293, 8.707, 7.147], [0.48, 0.662, 1.249], [9.447, 1.168, 6.941], [6.697, 3.7, 2.358], [0.122, 8.259, 11.374], [12.985, 11.371, 6.792], [3.967, 4.959, 11.784], [5.266, 1.44, 5.108], [7.603, 11.707, 7.578], [9.123, 11.236, 12.169], [4.422, 11.642, 5.233], [7.185, 7.163, 3.993], [13.054, 7.941, 7.921], [4.899, 9.481, 2.339], [7.568, 3.957, 6.082], [8.257, 7.824, 9.795], [7.028, 7.534, 13.199], [11.572, 11.315, 3.636], [11.892, 5.21, 10.327], [13.089, 5.452, 13.728], [10.888, 7.992, 2.221], [3.439, 3.339, 7.132], [5.431, 11.657, 13.003], [1.79, 9.351, 5.537], [0.136, 6.205, 3.793], [1.048, 8.951, 1.827], [10.215, 4.327, 3.27], [4.121, 5.861, 1.47], [2.191, 3.008, 3.297], [1.926, 12.69, 12.425], [12.058, 10.876, 10.251], [7.777, 3.601, 11.904], [10.466, 0.993, 10.585], [11.049, 2.071, 0.003], [0.506, 2.288, 11.763], [7.603, 12.611, 3.337], [4.858, 1.238, 11.216], [10.339, 7.842, 12.649], [12.437, 11.171, 13.749]]}}, "structure_relaxed_by_dft": {"cubic_cell_side_angstrom": 13.794, "positions_angstrom": {"Ge": [[8.166, 2.896, 3.957], [7.152, 7.063, 8.006], [8.46, 2.414, 9.88], [9.358, 4.194, 13.683], [13.485, 11.31, 2.281], [12.669, 8.41, 13.758], [9.42, 3.413, 7.641], [5.093, 7.864, 0.709], [6.87, 0.515, 10.075], [5.407, 13.18, 3.855], [0.469, 5.508, 6.169], [2.205, 0.509, 2.968], [4.008, 0.139, 6.739], [3.044, 10.362, 0.855], [11.973, 7.598, 4.241], [2.28, 1.176, 13.295], [3.893, 5.717, 7.039], [6.075, 2.378, 13.448], [10.702, 5.726, 5.196], [8.057, 9.324, 4.393], [10.791, 11.24, 8.494], [0.514, 10.46, 8.58], [6.445, 10.273, 6.106], [5.863, 13.052, 8.231], [8.534, 6.612, 5.999], [13.12, 0.9, 7.895], [11.695, 8.376, 10.154], [10.892, 13.587, 4.871], [6.359, 8.576, 11.151], [13.65, 13.502, 11.028], [1.537, 3.266, 5.602], [10.864, 5.758, 12.476], [8.362, 5.61, 1.904], [13.101, 9.097, 5.928], [1.947, 2.295, 9.526], [4.764, 6.565, 10.294], [4.096, 12.731, 11.248], [2.424, 6.519, 13.598], [13.441, 2.744, 2.233], [9.086, 0.639, 3.313], [9.768, 0.541, 0.895], [2.008, 4.735, 10.279], [10.178, 11.749, 0.323], [10.854, 0.039, 8.541], [0.055, 5.891, 11.404], [9.464, 9.947, 2.176], [0.286, 1.151, 5.646], [7.45, 12.895, 12.01], [2.254, 7.798, 3.767]], "S": [[12.063, 4.679, 6.575], [4.246, 11.721, 9.302], [3.561, 8.56, 12.943], [2.765, 6.635, 9.044], [0.931, 13.473, 8.924], [13.692, 2.97, 8.585], [7.574, 0.5, 0.06], [5.818, 5.248, 8.591], [9.463, 8.795, 6.133], [12.4, 1.633, 4.183], [3.989, 13.266, 2.067], [1.426, 13.206, 4.731]], "Se": [[5.348, 8.561, 7.465], [0.479, 0.469, 1.259], [9.299, 1.023, 6.981], [6.64, 3.736, 2.324], [0.178, 8.289, 11.327], [12.69, 11.348, 6.708], [3.828, 4.944, 11.929], [5.253, 1.397, 4.959], [7.656, 11.589, 7.666], [9.29, 11.465, 11.821], [4.432, 11.584, 5.42], [7.041, 7.067, 4.183], [13.365, 8.043, 8.051], [5.006, 9.596, 2.287], [7.469, 3.873, 6.062], [8.336, 7.548, 9.966], [7.035, 7.399, 13.294], [11.209, 11.179, 3.521], [11.732, 5.491, 10.235], [12.991, 5.424, 13.615], [10.91, 7.861, 2.124], [3.425, 3.199, 7.082], [5.53, 11.688, 12.821], [1.58, 9.497, 5.433], [0.142, 6.202, 3.742], [1.129, 8.959, 1.816], [10.166, 4.257, 3.284], [4.054, 5.926, 1.569], [2.244, 2.901, 3.212], [1.933, 12.532, 12.254], [12.514, 11.036, 10.312], [7.665, 3.721, 11.908], [10.485, 1.259, 10.581], [11.045, 2.425, 0.052], [0.683, 2.285, 11.875], [7.6, 12.495, 3.317], [4.82, 1.29, 11.114], [10.348, 8.095, 12.678], [12.556, 11.119, 13.755]]}}, "run_times": ["melt and quench on a learned NEP in LAMMPS, and an anneal on PET-MAD-S 1.6, 6 runs (100 atoms): 925 to 1,633 s each on 4 vCPUs (AMD EPYC).", "r²SCAN+rVV10 relaxation in VASP, 6 runs (100 atoms): 623 to 1,367 s each on 16 vCPUs (AMD EPYC, Intel Xeon).", "r²SCAN response to a field in VASP, 4 runs (100 atoms): 2,146 to 3,378 s each on 16 vCPUs (AMD EPYC).", "r²SCAN+rVV10 force constants in VASP, 4 runs (100 atoms): 416 to 755 s each on 16 vCPUs (AMD EPYC, Intel Xeon).", "r²SCAN+rVV10 elastic constants in VASP, 6 runs (100 atoms): 882 to 4,423 s each on 16 vCPUs (AMD EPYC).", "HSE06 levels in VASP, 4 runs (100 atoms): 154 to 251 s each on 16 vCPUs (AMD EPYC).", "r²SCAN optical spectrum in VASP, 4 runs (100 atoms): 363 to 701 s each on 16 vCPUs (AMD EPYC, Intel Xeon)."]}